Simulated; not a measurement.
{"formula": "K2CO3", "space_group": "C2/c", "property": "Seebeck coefficient against doping and temperature", "of": {"carriers": "electrons"}, "method": {"name": "Boltzmann equation at a constant relaxation time, on HSE06's bands with spin–orbit coupling, as our own script fitted them to its levels and r²SCAN's", "program": "The DFT code and BoltzTraP2 26.3.1", "known_error": "In our only tests with gaps over 1 eV in r²SCAN, on three oxides and TiCoSb, whose gaps reach 2.2 eV, it fell short of all 14 measured coefficients, typically by a third."}, "notes": ["BoltzTraP2 interpolated the bands from 126 k-points that symmetry leaves distinct, and misses further points near the edges by about 1 meV.", "Each mass is that of one parabolic band with as many electrons and the same conductivity or Seebeck coefficient.", "The values without an axis are for grains of all orientations side by side. In so low a symmetry the axes are the conductivity's principal ones, which are found anew at each doping and temperature.", "While one sign of carrier conducts, the coefficient depends on how the relaxation time changes with energy, and not on its length. The second set of values has scattering in proportion to the density of states, which in doped crystals missed measurements by more, nearly always falling short, and sometimes had the wrong sign.", "The highest power factor is sought among the dopings of 10¹⁷ to 10²¹ per cm³ that give the coefficient the carriers' own sign, and leave the Fermi level within 0.5 eV of the gap.", "Doping only moves the Fermi level in the static crystal's bands, which is crude at 10²¹ per cm³. Phonon drag and polarons are left out, and whether the crystal can be so doped or so heated isn't calculated.", "The remaining notes are on the crystal's structure and ground state.", "The gap in r²SCAN is typically 20 to 30% too narrow, by our tests."], "caution": "Some of these results are doubtful; see the notes after them.", "values": {"net_doping_per_cm3": [1e+18, 1e+19, 1e+20, 1e+21], "seebeck_coefficient_microvolt_per_K": {"300 K": [-425, -233, -80, null], "600 K": [-516, -320, -140, null], "900 K": [-569, -372, -184, null]}, "seebeck_coefficient_with_scattering_by_density_of_states_microvolt_per_K": {"300 K": [-376, -189, -55, null], "600 K": [-468, -274, -104, null], "900 K": [-520, -324, -142, null]}, "seebeck_coefficient_by_axis_microvolt_per_K": {"best conducting": {"300 K": [-426, -234, -81, null], "600 K": [-517, -320, -141, null], "900 K": [-570, -373, -185, null]}, "second": {"300 K": [-425, -233, -80, null], "600 K": [-515, -319, -140, null], "900 K": [-569, -372, -184, null]}, "third": {"300 K": [-425, -233, -79, null], "600 K": [-515, -318, -139, null], "900 K": [-567, -370, -183, null]}}, "conductivity_over_relaxation_time_1e18_per_ohm_m_s": {"300 K": [0.047, 0.47, 4.6, null], "600 K": [0.047, 0.46, 4.6, null], "900 K": [0.046, 0.46, 4.5, null]}, "conductivity_over_relaxation_time_by_axis_1e18_per_ohm_m_s": {"best conducting": {"300 K": [0.054, 0.54, 5.3, null], "600 K": [0.053, 0.53, 5.3, null], "900 K": [0.053, 0.53, 5.2, null]}, "second": {"300 K": [0.044, 0.44, 4.3, null], "600 K": [0.044, 0.43, 4.3, null], "900 K": [0.043, 0.43, 4.2, null]}, "third": {"300 K": [0.044, 0.44, 4.3, null], "600 K": [0.043, 0.43, 4.2, null], "900 K": [0.042, 0.42, 4.1, null]}}, "fermi_level_above_the_conduction_band_bottom_eV": {"300 K": [-0.06, 0.0, 0.13, null], "600 K": [-0.18, -0.06, 0.11, null], "900 K": [-0.32, -0.14, 0.08, null]}, "conductivity_mass_in_electron_masses": {"300 K": [0.59, 0.6, 0.61, null], "600 K": [0.61, 0.61, 0.62, null], "900 K": [0.62, 0.62, 0.63, null]}, "seebeck_mass_in_electron_masses": {"300 K": [0.59, 0.59, 0.6, null], "600 K": [0.59, 0.59, 0.6, null], "900 K": [0.6, 0.6, 0.6, null]}, "highest_power_factor_over_relaxation_time_1e10_W_per_m_K2_s": {"300 K": 3.2, "600 K": 9.0, "900 K": 16}, "doping_at_that_power_factor_per_cm3": {"300 K": 4e+19, "600 K": 1e+20, "900 K": 2e+20}, "seebeck_coefficient_at_that_power_factor_microvolt_per_K": {"300 K": -129, "600 K": -135, "900 K": -133}, "gap_of_these_bands_eV": 5.79}, "structure": {"cell": {"a": 5.592, "b": 10.033, "c": 6.752, "beta": 100.83}, "sites": [["K", "4a", 0, 0, 0], ["K", "4e", 0, 0.3344, 0.25], ["C", "4e", 0, 0.6681, 0.25], ["O", "4e", 0, 0.7969, 0.25], ["O", "8f", 0.1719, 0.3959, 0.6872]], "relaxed_in": "r²SCAN", "starting_structure": "a calculated one from the Materials Project"}, "ground_state": {"method": "r²SCAN", "program": "dft", "energy_above_hull_meV_per_atom": 0, "magnetic_order": "none"}, "notes_on_the_results": {"notes": ["The bands are r²SCAN's, corrected by a fit to HSE06's own levels at 48 k-points. Near the edges the fit misses a point that is left out of it by about 1 meV, on average.", "The bands have a gap of 5.79 eV, against a gap of 4.61 eV in r²SCAN with spin–orbit coupling.", "Within 0.3 eV of their bottom, the conduction bands have minima at Γ (one valley).", "A null Seebeck coefficient at one doping is where the Fermi level would lie over 0.5 eV beyond the gap, which wasn't calculated."]}, "run_times": {"this_property": ["r²SCAN+SOC single point with band energies, 4 runs (12 atoms, 48 k-points): from 7 s (bands at 12 k-points) to 16 s (bands at 70 k-points) on 16 vCPUs (AMD EPYC), summing to 48 s.", "Gaussian-process model of a hybrid's correction to the bands, 3 runs: 1 to 2 s each on 4 vCPUs (Intel Xeon), summing to 4 s.", "HSE06+SOC single point with band energies, 2 runs (12 atoms, 30 k-points, light settings): 58 s (bands at 16 k-points) and 68 s (bands at 20 k-points) on 16 vCPUs (AMD EPYC).", "BoltzTraP2, band interpolation and Boltzmann transport (12 atoms, 3 bands, 126 irreducible k-points): 4 s on 4 vCPUs (Intel Xeon).", "BoltzTraP2, band interpolation and search for valleys (12 atoms, 3 bands, 126 irreducible k-points): 3 s on 4 vCPUs (Intel Xeon).", "Together these used 47 vCPU-minutes."]}}